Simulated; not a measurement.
{"formula": "MgCr2Ge4O12", "space_group": "C2", "property": "a calculation that gave no result", "of": {"calculation": "magnetocrystalline anisotropy", "settings": {"functional": "r2SCAN", "self-consistent": false}}, "method": {"name": "magnetocrystalline anisotropy, for the crystal as relaxed in r²SCAN+U (U = 1 eV on Cr)", "program": "dft"}, "notes": ["The remaining notes are on the crystal's structure and ground state.", "In our tests on oxides, the gap in r²SCAN with a U missed measured ones by 0.5 eV on average, and was about as often too wide as too narrow.", "r²SCAN+U can choose the wrong magnetic order, or give one to a crystal that really has none."], "caution": "The crystal's structure or ground state is in some doubt; see the notes after the results.", "structure": {"cell": {"a": 10.26, "b": 8.688, "c": 5.431, "beta": 112.46}, "sites": [["Mg", "2a", 0, -0.0005, 0], ["Cr", "2a", 0, 0.6341, 0], ["Cr", "2b", 0, 0.8098, 0.5], ["Ge", "4c", 0.2046, 0.3208, 0.985], ["Ge", "4c", 0.2143, 0.1266, 0.5056], ["O", "4c", 0.1028, 0.6445, 0.3939], ["O", "4c", 0.1076, 0.8158, 0.8995], ["O", "4c", 0.1187, 0.9572, 0.4131], ["O", "4c", 0.139, 0.2563, 0.6584], ["O", "4c", 0.1444, 0.1851, 0.1588], ["O", "4c", 0.1578, 0.5057, 0.0254]], "relaxed_in": "r²SCAN+U (U = 1 eV on Cr)", "starting_structure": "a calculated one from the Materials Project"}, "ground_state": {"method": "r²SCAN+U", "program": "dft", "energy_above_hull_meV_per_atom": 59, "magnetic_order": "ferromagnetic", "kind_of_order_is_decided_in_this_method": false}, "notes_on_the_results": {"notes": ["The anisotropy is not settled, since second variation comes out unstable, and self-consistent runs alone aren't made for an order of so low a symmetry. The finest k-mesh has 45 points, with a smearing of 0.05 eV. An unstable response may be the method's fault, or the calculated collinear order may be no minimum.", "The remaining notes are on the crystal's structure and ground state.", "The magnetic order is undecided, since the lowest states are too close to rank with confidence.", "The gap depends on the order: in r²SCAN+U and on the same k-points, another state, with opposed spins and no net moment, has a gap that is 0.12 eV wider."]}, "run_times": {"this_calculation": ["r²SCAN single point with force-theorem magnetic anisotropy, stopped by an error, 3 runs (19 atoms, 45 k-points, spin-polarised): 36 to 52 s each on 16 vCPUs (AMD EPYC), summing to 2.1 min.", "r²SCAN single point (19 atoms, 45 k-points, spin-polarised): 55 s on 4 vCPUs (AMD EPYC).", "pymatgen, Ewald sums of magnetic dipoles: 1 s on 4 vCPUs (AMD EPYC).", "Together these used 38 vCPU-minutes."]}}